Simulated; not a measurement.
{"formula": "WMo5", "space_group": "Cmmm", "property": "electric field gradients and quadrupole couplings", "method": {"name": "r²SCAN", "program": "dft", "known_error": "In our tests on 74 crystals, 83 quadrupole couplings of various elements lay typically 10% from the measured ones, and within 25% four times in five, though small ones can be far off."}, "notes": ["Spin–orbit coupling is left out, which can move the gradients at and beside W. In our tests it moved some heavy elements' by next to nothing, and Bi's in Bi₂Se₃ by over half."], "caution": "Some of these results are doubtful; see the notes after them.", "structure": {"cell": {"a": 3.153, "b": 13.379, "c": 4.461}, "sites": [["W", "2a", 0, 0, 0], ["Mo", "2c", 0.5, 0, 0.5], ["Mo", "4i", 0, 0.3333, 0], ["Mo", "4j", 0, 0.1668, 0.5]], "relaxed_in": "r²SCAN", "starting_structure": "a calculated one from the Alexandria database"}, "values": {"sites": null}, "ground_state": {"method": "r²SCAN", "program": "dft", "energy_above_hull_meV_per_atom": 5, "magnetic_order": "none"}, "notes_on_the_results": {"notes": ["The gradients are for atoms at rest. Vzz is the tensor's principal value of largest size, in 10²¹ V/m², and η its asymmetry. C_Q is the size of eQVzz/h, for ⁹⁵Mo, which has spin 5/2 and Q = −22 mb (Stone, IAEA, INDC(NDS)-0833, 2021). A site's number counts its element's sites in the structure's order. None is given as a value, since a gradient at Mo didn't settle.", "At Mo1, Vzz = +1.39 along b and η = 0.97, so ⁹⁵Mo has C_Q = 0.741 MHz and its highest NQR line at 0.197 MHz. A coarser mesh of k-points changes it by 12%.", "The gradient at Mo2 didn't settle, since its Vzz of about +0.58 changes by 0.20 on a coarser mesh of k-points.", "The gradient at Mo3 didn't settle, since its Vzz of about +0.13 changes by 0.20 on a coarser mesh of k-points.", "By Löwdin's projections, Mo1's d orbitals hold 5.28 electrons, and dxy + dx²−y² − (dxz + dyz)/2 − dz² is +0.04, with z along the axis of Vzz. These counts move charge from anions to cations, so they compare only between sites with like neighbours, and to about 0.03 electron. A positive imbalance makes Vzz more positive, but uneven p orbitals, which aren't counted, often outweigh it.", "Vzz at other sites: W +0.58. Vzz at W is unsure, since it changes much with the k-points.", "At another element's site that isn't called unsure, a coarser mesh of k-points may change the gradient by up to a quarter, or by 0.04 × 10²¹ V/m² where it is small."]}, "run_times": {"this_property": ["r²SCAN single point with electric field gradients (6 atoms, 3,888 k-points): 10 s on 16 vCPUs (AMD EPYC).", "r²SCAN single point with electric field gradients (6 atoms, 1,920 k-points): 47 s on 4 vCPUs (Intel Xeon).", "r²SCAN single point (6 atoms, 972 k-points): 44 s on 4 vCPUs (Intel Xeon).", "Together these used 8.7 vCPU-minutes."]}}